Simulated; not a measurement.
{"formula": "La3Te4", "space_group": "I-43d", "property": "surface energy and work function", "of": {"face": "(1 1 0)", "termination": "half a plane of Te, with La at 0.85 Å beneath it as cut"}, "method": {"name": "r²SCAN+rVV10 on a slab", "program": "dft", "known_error": "In our r²SCAN tests, work functions were 0.2 eV too low on average and up to 0.7 (37 faces of 16 crystals), and five elements' mean surface energies within 21% of measurement; compounds' are untested."}, "notes": ["The surface stress is rough: in our test on one face of a metal, it went from 0.8 to 1.9 N/m with the mesh and the thickness.", "The cut leaves half of one plane on each side, and a face that ends in a whole plane can have very different values.", "The cut breaks 18.2 La–Te (3.26 to 3.43 Å) bonds per nm², for the two new faces together.", "The slab is bare and stoichiometric. A learned potential (PET-OMat) chose its cut and starting positions, from which r²SCAN+rVV10 relaxed it. A reconstruction may have been missed, and no other thickness was tried.", "The values leave out spin–orbit coupling."], "structure": {"cell": {"a": 9.657}, "sites": [["La", "12a", 0.375, 0, 0.25], ["Te", "16c", 0.0755, 0.0755, 0.0755]], "relaxed_in": "r²SCAN+rVV10", "starting_structure": "a measured one from the Crystallography Open Database", "slab": {"atoms": 28, "thickness_A": 13.7, "surface_cell": {"a": 8.36, "b": 8.36, "gamma": 109.5}}}, "values": {"surface_energy_J_per_m2": 0.79, "work_function_eV": 3.63, "tensile_surface_stress_averaged_over_directions_N_per_m": 0.9, "outer_atoms_move_out_from_slab_middle_A": {"Te": -0.01}}, "ground_state": {"method": "r²SCAN+rVV10", "program": "dft", "energy_above_hull_meV_per_atom": 1, "magnetic_order": "none"}, "notes_on_the_results": {"notes": ["Another cut of this face gives 0.76 J/m², as the mean of its two sides."]}, "run_times": {"this_property": ["The learned potential PET-OMat, first guess at the structure, which DFT may not use (14 atoms): 8 s on 4 vCPUs (AMD EPYC).", "The learned potential PET-OMat, screening and relaxations of candidate slabs, 3 runs (at most 112 atoms): from 69 s (1 face) to 4.6 min (9 faces) on 16 vCPUs (AMD EPYC), summing to 7.9 min.", "r²SCAN+rVV10 relaxation in a fixed cell, 8 runs (cell with vacuum): from 78 s (28 atoms, 25 k-points, 5 steps) to 5.0 min (56 atoms, 15 k-points, 6 steps) on 16 vCPUs (AMD EPYC), summing to 20 min.", "r²SCAN+rVV10 single point, 12 runs: from 57 s (14 atoms, 504 k-points) to 4.4 min (28 atoms, 280 k-points) on 16 vCPUs (AMD EPYC), summing to 27 min.", "Together these used 15 vCPU-hours.", "These runs were for 8 cuts of its faces together."]}}